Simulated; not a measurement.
{"formula": "V3Al", "space_group": "P4/mmm", "property": "band gap", "method": {"name": "HSE06, without phonons or spin–orbit coupling", "program": "dft", "known_error": "In our tests HSE06 closed several narrow gaps, of up to 0.3 eV, and an optical one of 0.75 eV. A zero can also be false where the real crystal has a lower symmetry."}, "notes": ["The remaining notes are on the crystal's structure and ground state.", "r²SCAN can give a metal moments that are too large, or that the real one lacks, and can choose the wrong order.", "r²SCAN's large moments on V made several metals' volumes over 5% too large in our tests."], "caution": "The crystal's structure or ground state is in some doubt; see the notes after the results.", "structure": {"cell": {"a": 4.235, "c": 3.167}, "sites": [["V", "1a", 0, 0, 0], ["V", "2e", 0, 0.5, 0.5], ["Al", "1c", 0.5, 0.5, 0]], "relaxed_in": "r²SCAN", "starting_structure": "a calculated one from the Alexandria database"}, "values": {"band_gap_eV": 0.0}, "measured": ["Measured on V3Al (phase not stated): band gap 0 eV (a metal, no gap).", "Measured on V3Al (A15, Pm-3n): band gap 0 eV (a metal, no gap)."], "ground_state": {"method": "r²SCAN", "program": "dft", "energy_above_hull_meV_per_atom": 63, "band_gap_eV": 0.0, "magnetic_order": "antiferromagnetic"}, "notes_on_the_results": {"notes": ["The remaining notes are on the crystal's structure and ground state.", "The crystal lies 63 meV per atom above another structure of this formula, one from our own calculations in space group Fm-3m."]}, "run_times": {"this_property": ["HSE06 single point with band energies (8 atoms, 245 k-points, bands at 9 k-points, spin-polarised): 44 s on 16 vCPUs (AMD EPYC).", "HSE06 single point (8 atoms, 245 k-points, spin-polarised): 1.8 min on 16 vCPUs (AMD EPYC).", "Together these used 40 vCPU-minutes."]}}